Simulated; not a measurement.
{"formula": "Ti2Zn17", "space_group": "R-3m", "property": "Bader charges", "method": {"name": "r²SCAN, with Bader's analysis of the density", "program": "our DFT code", "known_error": "In our tests on over 100 crystals, our DFT code's and VASP's mean charges of an element differed by 0.01 e in the median, and by about 0.3 e at most, in perchlorates, where our DFT code's match a calculation with all the electrons."}, "notes": ["A Bader charge is not an oxidation state: in a salt it's usually smaller, and in an alloy it also counts how the atoms share the space.", "Our own script averages the atoms' charges, and gives any maximum of the density on a bond between two like atoms of a non-metal or metalloid to those atoms.", "Electrons between the atoms, as in an electride, count as an atom's unless the density has a maximum there.", "The remaining notes are on the crystal's structure and ground state.", "r²SCAN can give a metal moments that are too large, or that the real one lacks, and can choose the wrong order."], "values": {"mean_charges_e": {"Ti": 1.25, "Zn": -0.15}, "mean_basin_volumes_Å3": {"Ti": 13.5, "Zn": 14.5}}, "structure": {"cell": {"a": 8.614, "c": 12.765}, "sites": [["Ti", "6c", 0, 0, 0.3273], ["Zn", "6c", 0, 0, 0.1011], ["Zn", "9d", 0.5, 0, 0.5], ["Zn", "18f", 0.3087, 0, 0], ["Zn", "18h", 0.1607, 0.8393, 0.4849]], "relaxed_in": "r²SCAN", "starting_structure": "a calculated one from the Alexandria database"}, "ground_state": {"method": "r²SCAN", "program": "our DFT code", "energy_above_hull_meV_per_atom": 38, "magnetic_order": "antiferromagnetic"}, "run_times": {"this_property": ["Our DFT code, r²SCAN single point with Bader charges (38 atoms, 196 k-points, spin-polarised): 2.1 min on 16 vCPUs (Intel Xeon)."]}}